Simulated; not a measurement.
{"formula": "Na2Ag2CuCl6", "space_group": "C2/m", "property": "effective masses", "method": {"name": "r²SCAN without spin–orbit coupling or phonons, as the bare bands' conductivity masses, averaged over each edge's carriers at 300 K", "program": "The DFT code and BoltzTraP2 26.3.1"}, "notes": ["A carrier's mass is the harmonic mean over directions.", "The distance to the next band is the least at one k-point, among the states within 0.1 eV of the edge.", "The moments are held in their order, which a real crystal may have lost at 300 K. Another order, even of nearly the same energy, can halve or double a heavy mass.", "The remaining notes are on the crystal's structure and ground state.", "r²SCAN binds monovalent Cu in halides too weakly against divalent Cu and the metal, by 0.3 to 0.5 eV for each Cu atom in our tests against measurement. So it makes the real CuCl, CuBr and CuI unstable, and halides with less Cu too stable.", "r²SCAN can choose the wrong magnetic order, or give one to a crystal that really has none."], "caution": "Some of these results are doubtful; see the notes after them.", "values": {"electron_mass_mₑ": 13, "electron_masses_by_direction_mₑ": {"along b": 9.8, "at 9° from [101]": 13, "at 7° from [10−1]": 19}, "electron_density_of_states_mass_mₑ": 7.3, "effective_density_of_conduction_states_at_300_K_per_cm3": 5e+20, "distance_to_the_next_conduction_band_of_its_spin_eV": 2.8, "hole_mass_mₑ": 2.3, "hole_masses_by_direction_mₑ": {"at 9° from the normal to the ab plane": 1.5, "along b": 1.7, "at 9° from a": 16}, "hole_density_of_states_mass_mₑ": 4.2, "effective_density_of_valence_states_at_300_K_per_cm3": 2.2e+20, "distance_to_the_next_valence_band_of_its_spin_eV": 0.15}, "structure": {"cell": {"a": 6.742, "b": 11.632, "c": 6.571, "beta": 108.09}, "sites": [["Na", "4g", 0, 0.3341, 0], ["Ag", "4h", 0, 0.1816, 0.5], ["Cu", "2a", 0, 0, 0], ["Cl", "4i", 0.2095, 0, 0.7907], ["Cl", "8j", 0.23, 0.1591, 0.2449]], "relaxed_in": "r²SCAN", "starting_structure": "a calculated one from the Alexandria database"}, "ground_state": {"method": "r²SCAN", "program": "dft", "energy_above_hull_meV_per_atom": 32, "magnetic_order": "antiferromagnetic"}, "notes_on_the_results": {"notes": ["The gap of these bands, 0.36 eV, is well under HSE06's, 1.70, but HSE06 can overstate the gaps of such compounds, so either may be the nearer.", "The magnetic cell is twice as large as the crystal's primitive cell. That folds the bands, so the next band can be the same one, brought from another wavevector.", "The remaining notes are on the crystal's structure and ground state.", "Without a U, the gap in r²SCAN of a compound with moments on an open d shell can be several times too narrow."], "on_the_method": {"known_error": "We have no test on magnets or on bands as narrow as its electrons', whose masses depend strongly on the functional, and whose real carriers often hop as small polarons."}}, "run_times": {"this_property": ["r²SCAN single point with band energies, 6 runs (22 atoms, 96 k-points, spin-polarised): from 24 s (bands at 1 k-point) to 2.2 min (bands at 320 k-points) on 16 vCPUs, summing to 9.1 min.", "BoltzTraP2, band interpolation and Boltzmann transport (22 atoms, 12 bands, 541 irreducible k-points): 8 s on 4 vCPUs (Intel Xeon).", "Together these used 2.4 vCPU-hours."]}}